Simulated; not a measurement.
{"material": "amorphous Ge₅Te₇₅Se₂₀", "nominal_atomic_percent": {"Ge": 5.0, "Se": 20.0, "Te": 75.0}, "how_its_cells_were_made": "A learned potential (a NEP) cooled 6 melts of about 100 atoms (starting temperature 1200 K) at 0.7 K/ps, under 0.3 GPa, and another, PET-MAD, annealed them. VASP, in r²SCAN+rVV10 without spin, then relaxed each glass's atoms and volume at 0 K. The melts were cooled under a load, which was chosen to bring six trial glasses near their measured densities. So fast a quench leaves more disorder than a real glass has, and the composition may really crystallise or unmix.", "cell": "Number 6 of 6. One cell's values scatter about the glass's.", "atoms_in_the_cell": {"Ge": 5, "Se": 20, "Te": 75}, "structure": {"method": "A learned potential's quench, last relaxed in r²SCAN+rVV10 by our DFT code.", "cubic_cell_side_angstrom": 15.205, "positions_angstrom": {"Ge": [[9.55, 12.26, 0.3], [0.54, 11.88, 5.88], [6.56, 2.88, 6.44], [8.68, 0.04, 5.77], [6.9, 1.34, 2.96]], "Se": [[10.51, 14.05, 6.49], [11.22, 12.24, 2.07], [12.77, 4.17, 7.02], [2.67, 3.45, 4.89], [6.77, 5.07, 7.31], [10.19, 13.92, 14.01], [11.58, 13.03, 9.83], [9.02, 0.38, 3.44], [6.83, 2.03, 0.72], [2.44, 13.34, 5.91], [8.6, 1.93, 7.22], [12.69, 6.95, 3.74], [6.5, 3.36, 4.12], [5.18, 14.95, 3.42], [1.23, 9.73, 6.51], [13.02, 8.8, 12.41], [7.77, 10.64, 5.97], [14.74, 11.89, 3.69], [0.46, 0.56, 3.63], [12.03, 1.13, 11.52]], "Te": [[2.57, 9.98, 2.74], [3.49, 2.35, 14.23], [6.06, 3.25, 10.74], [1.43, 0.5, 6.1], [9.84, 9.78, 14.5], [13.46, 3.89, 10.98], [0.69, 11.07, 10.9], [7.13, 8.64, 14.33], [7.49, 13.38, 12.55], [1.67, 12.64, 13.47], [3.08, 3.07, 9.11], [1.27, 6.07, 4.38], [1.16, 10.16, 14.66], [2.04, 13.92, 0.81], [10.27, 10.31, 3.42], [12.43, 11.1, 13.44], [13.04, 14.86, 15.07], [13.72, 14.61, 12.38], [1.66, 1.01, 12.59], [0.22, 0.97, 0.61], [8.59, 2.32, 11.78], [6.4, 9.87, 3.88], [2.74, 9.52, 9.77], [7.72, 5.94, 14.74], [10.43, 3.86, 4.49], [5.66, 6.13, 1.97], [8.05, 15.17, 10.48], [2.84, 3.07, 2.43], [5.1, 6.63, 6.1], [9.68, 4.83, 2.03], [11.23, 8.11, 2.0], [4.2, 6.69, 12.71], [10.72, 7.36, 6.39], [7.43, 7.22, 3.82], [3.25, 6.31, 8.22], [6.7, 10.17, 8.22], [9.32, 12.04, 8.92], [0.43, 13.44, 9.42], [13.94, 10.84, 0.57], [12.02, 6.14, 14.13], [0.84, 4.63, 13.15], [7.31, 12.85, 1.51], [12.85, 9.74, 9.15], [15.0, 8.2, 3.26], [1.39, 6.69, 11.36], [11.9, 9.82, 6.52], [9.7, 5.81, 12.65], [13.81, 12.5, 7.51], [6.07, 5.97, 10.74], [8.83, 7.69, 8.47], [4.6, 9.42, 11.86], [13.85, 3.82, 1.82], [2.55, 5.69, 1.47], [4.89, 9.06, 1.12], [4.68, 1.26, 7.32], [13.66, 14.21, 3.79], [5.2, 12.66, 8.61], [11.35, 3.82, 9.18], [0.62, 6.3, 7.16], [0.09, 6.31, 0.07], [9.47, 2.6, 0.41], [9.17, 10.82, 11.39], [6.13, 14.29, 5.8], [5.37, 11.71, 15.13], [10.75, 8.42, 10.56], [11.36, 0.28, 9.04], [15.13, 3.36, 7.74], [4.97, 12.57, 11.32], [14.09, 0.58, 7.59], [3.21, 0.51, 10.37], [4.51, 0.05, 0.21], [3.68, 9.72, 5.34], [12.38, 3.38, 14.67], [12.75, 2.43, 3.93], [13.84, 6.6, 10.34]]}}, "density": {"method": "The volume that VASP's r²SCAN+rVV10 gave after the learned potential's quench.", "known_error": "It was about 4% under the measured density in 32 chalcogenide glasses and films.", "g_per_cm3": 5.44}, "thermal_conductivity": {"method": "Calculated by the harmonic theory of Allen and Feldman, in r²SCAN+rVV10 without spin, by our plane-wave PAW DFT code. That relaxed the cell's atoms again at its volume, to 0.003 eV/Å, and found its force constants by perturbation theory, at 300 eV and Γ. They were interpolated to 4×4×4 wavevectors. The long-ranged forces of the Born charges are left out in this cell, where the filled and empty levels at that k-point, which may be a defect's, lie within 0.5 eV, and the levels there are smeared by 0.05 eV. A mode's diffusivity sums its couplings to the others by the heat flux, and we gave that sum's delta function a Gaussian's standard deviation of 0.27 meV, which is four spacings of the lower half of the modes. The modes have Bose–Einstein statistics, and the structure is frozen at every temperature. Anharmonicity, the long free paths of sound waves, any electrons' heat and a film's interfaces are left out.", "known_error": "It usually reads low, and it failed its check on changes. For about 35 chalcogenide glasses and films at room temperature, it gave a median of about 0.75 of the measured value, and 0.6 to 1.15 for eight in ten. Most bulk selenides read about 0.7, as did Ge₂Sb₂Te₅, the best-measured film, while one laboratory's films and two Te-rich glasses mostly read high. It followed the changes among bulk Ge–Ga–Se glasses, but among like tellurides it did worse than assuming none. Other temperatures are unchecked, and many such glasses soften or crystallise below 600 K.", "cautions": ["Some of these results are doubtful; see the notes after them."], "at_300_k_w_per_m_k": 0.137, "along_x_y_and_z_at_300_k_w_per_m_k": [0.157, 0.124, 0.13], "by_temperature_w_per_m_k": {"100 K": 0.13, "150 K": 0.134, "200 K": 0.136, "250 K": 0.137, "300 K": 0.137, "400 K": 0.138, "500 K": 0.138, "600 K": 0.138}, "notes_on_the_results": {"cautions": ["In this cell, some interpolated modes away from Γ are imaginary, and are left out."]}}, "run_times": ["r²SCAN+rVV10 relaxation, perturbation theory and Allen–Feldman sums in our DFT code (100 atoms): 3,204 s on 16 vCPUs (AMD EPYC)."]}